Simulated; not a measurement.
{"formula": "Hg3PCl3", "space_group": "P-3m1", "property": "electric field gradients and quadrupole couplings", "method": {"name": "r²SCAN+rVV10", "program": "dft", "known_error": "These runs use's own PAW data, which differ from the ground state's."}, "notes": ["The gradients are for atoms at rest. Vzz is the tensor's principal value of largest size. A coupling is the size of eQVzz/h, for the isotope's tabulated quadrupole moment Q (Stone, IAEA, INDC(NDS)-0833, 2021). A site's number counts its element's sites in the structure's order.", "Spin–orbit coupling is left out, which can move the gradients at and beside Hg. In our tests it moved some heavy elements' by next to nothing, and Bi's in Bi₂Se₃ by over half.", "The remaining notes are on the crystal's structure and ground state.", "The gap in r²SCAN+rVV10 is typically 20 to 30% too narrow, by our tests."], "caution": "Some of these results are doubtful; see the notes after them.", "values": {"sites": {"Hg1": {"Vzz_1e21_V_per_m2": 8.65, "asymmetry": 0.0, "Vzz_axis": "along c", "isotope": "201Hg", "quadrupole_coupling_size_MHz": 80.9, "highest_NQR_line_MHz": 40.5}, "Hg2": {"Vzz_1e21_V_per_m2": -34.3, "asymmetry": 0.0, "Vzz_axis": "along c (towards a neighbouring P)", "isotope": "201Hg", "quadrupole_coupling_size_MHz": 321, "highest_NQR_line_MHz": 160}, "Hg3": {"Vzz_1e21_V_per_m2": -76.1, "asymmetry": 0.11, "Vzz_axis": "towards a neighbouring P", "isotope": "201Hg", "quadrupole_coupling_size_MHz": 712, "highest_NQR_line_MHz": 357}, "P": {"Vzz_1e21_V_per_m2": 3.21, "asymmetry": 0.0}, "Cl": {"Vzz_1e21_V_per_m2": -8.69, "asymmetry": 0.88, "isotope": "35Cl", "quadrupole_coupling_size_MHz": 17.2, "highest_NQR_line_MHz": 9.62}}}, "structure": {"cell": {"a": 7.599, "c": 7.333}, "sites": [["Hg", "1a", 0, 0, 0], ["Hg", "2d", "1/3", "2/3", 0.0377], ["Hg", "3f", 0.5, 0, 0.5], ["P", "2d", "1/3", "2/3", 0.3649], ["Cl", "6i", 0.1735, 0.8265, 0.8108]], "relaxed_in": "r²SCAN+rVV10", "starting_structure": "a calculated one, made by putting other elements into a structure from the Materials Project or the Crystallography Open Database and relaxing it with the learned potential PET-OMat"}, "ground_state": {"method": "r²SCAN+rVV10", "program": "dft", "energy_above_hull_meV_per_atom": 37, "magnetic_order": "none"}, "notes_on_the_results": {"notes": ["We haven't compared a gradient at Hg1, Hg2 and Hg3 with measurement, so the known error doesn't cover it.", "Where the asymmetry is near 1, Vzz's sign and axis say little."]}, "run_times": {"this_property": ["r²SCAN+rVV10 single point with electric field gradients (14 atoms, 5×5×5 k-mesh): 42 s on 4 vCPUs (Intel Xeon)."]}}